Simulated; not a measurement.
{"formula": "LaY3B24", "space_group": "Cmmm", "property": "optical response and colour of a metal", "method": {"name": "r²SCAN", "program": "dft", "known_error": "In our tests on 21 metals, its reflectance near 633 nm missed the measured one by 4 percentage points in the median, but by 19 to 28 in copper, TiN and AuAl₂, and in an earlier test by 38 in VN."}, "notes": ["The spectrum is that of independent particles, without local fields or spin–orbit coupling. The free electrons' damping isn't calculated, but taken as 0.1 eV. The transitions between bands are smeared by 0.1 eV, and their lifetimes, which would smooth peaks and dips, are left out.", "A reflectance is a flat surface's at normal incidence, and the colour is that of its mirror reflection in daylight. They and ε are means over polarisations. The film is free-standing and has that mean ε, and the sunlight is AM1.5G. The sphere is far smaller than the wavelength, and a value for a range is a mean over photon energy. The dip is the lowest clear local minimum from 390 to 750 nm, and its place is only rough.", "r²SCAN misplaces the f levels of La, so the transitions from or to them are unreliable.", "The lowest plasmon is taken as the first energy at which ε₁ rises through zero with an ε₂ under 2, or under 5 if that zero is sharp. The strongest peak of energy loss can lie far higher."], "values": {"unscreened_plasma_energy_of_free_electrons_eV": 5.23, "least_unscreened_plasma_energy_over_polarisations_eV": 4.9, "polarisation_of_plasmon_and_onset": "along c", "lowest_plasmon_eV": 1.88, "interband_onset_eV": null, "width_of_clear_window_above_plasmon_eV": 0.19, "reflectance_percent": {"450 nm": 26, "550 nm": 16, "633 nm": 7, "650 nm": 14}, "permittivity_at_633_nm": {"ε1": 0.96, "ε2": 1.3}, "dip_in_reflectance": {"wavelength_nm": 620, "reflectance_percent": 6}, "interband_ε2": {"0.5 eV": 27, "0.75 eV": 6.4, "1 eV": 2.8, "1.25 eV": 1.5, "1.5 eV": 1.0, "2 eV": 0.98, "3 eV": 6.6, "5 eV": 8.3}, "colour_CIELAB": {"L*": 45, "a*": -4, "b*": -22, "C*": 22}, "sunlight_absorbed_by_an_opaque_piece_percent": 44, "daylight_through_a_10_nm_film_percent": 78, "width_of_hyperbolic_range_eV": 0.0, "absorption_of_a_small_sphere_in_water_um2_per_um3": {"400 to 700 nm": 11, "700 to 1350 nm": 25}, "mean_interband_ε2_from_800_to_2500_nm": 5.2}, "structure": {"cell": {"a": 8.21, "b": 11.629, "c": 5.801}, "sites": [["La", "2a", 0, 0, 0], ["Y", "2b", 0.5, 0, 0], ["Y", "4j", 0, 0.2548, 0.5], ["B", "4h", 0.1003, 0, 0.5], ["B", "4h", 0.4011, 0, 0.5], ["B", "8p", 0.0996, 0.2498, 0], ["B", "16r", 0.2493, 0.3251, 0.1507], ["B", "16r", 0.249, 0.4248, 0.3496]], "relaxed_in": "r²SCAN", "starting_structure": "a guess, made by putting other elements into another crystal's structure, and relaxing or resizing it with learned potentials"}, "ground_state": {"method": "r²SCAN", "program": "dft", "energy_above_hull_meV_per_atom": 11, "magnetic_order": "none"}, "notes_on_the_results": {"notes": ["The free electrons' plasma energy is 5.23 eV (4.9 along a, 5.0 along b and 5.7 along c). The plasmon is given for light polarised along c, where the crystal conducts best. With the transitions between bands, the lowest plasmon lies at 1.88 eV, where that polarisation's ε₁ rises through zero and ε₂, with the free electrons' part, is 1.2. By axis, the lowest plasmons are: 1.90 eV along a, 1.89 eV along b and 1.88 eV along c.", "Up to 8 eV, the mean ε₂ of the transitions between bands has a local peak of 9.8 at 3.4 eV. For light polarised along c, the ε₂ of the transitions between bands is already over 1 at 0.3 eV, the lowest energy that is looked at, so no onset is given. But it falls under 1 higher up. Counting only energies below 5 eV, it stays there longest from 1.18 eV, and that stretch ends at 2.07 eV. It stays under 1 from the plasmon up to 2.07 eV, which is a clear window of 0.19 eV.", "At 633 nm, depending on the polarisation, it reflects 7% along a, 8% along b and 6% along c, a contrast of 3 points by the unrounded values.", "Between 0.5 and 5 eV, a small sphere of it in water absorbs with its most prominent peak at 1.68 eV, where its cross-section for each volume is 122 μm² per μm³ and ε is −3.7 + 1.4i for the polarisation that absorbs most. The sphere's plasmon needs ε₁ near −3.5 and a small ε₂.", "From 6.60 eV to 6.82 eV, ε₁ is negative for one polarisation and positive for another, and that is the widest of several such stretches. But to count as hyperbolic it has to be larger in size than ε₂ in both, and no such range is 0.05 eV wide. Within that stretch it comes nearest at 6.69 eV, where ε is 0.18 + 6.5i along a, −0.18 + 6.6i along b and −0.09 + 6.7i along c."]}, "run_times": {"this_property": ["r²SCAN single point with independent-particle optics (28 atoms, 216 k-points, 180 bands, k·p interpolation between the k-points): 33 s on 16 vCPUs (AMD EPYC)."]}}